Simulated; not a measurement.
{"formula": "Ni2Te2BrCl", "space_group": "Pmm2", "property": "relaxed structure and formation energy", "method": {"name": "r²SCAN+rVV10", "program": "dft", "known_error": "On layered crystals in our tests, it missed measured formation enthalpies by 0.08 eV per atom and volumes by 1.9% on average. Its competing phases and elements may have used any of our builds. Put on one zero, their energies agreed within 0.13 meV per atom in nine of ten, but about one magnetic run in fifty ended in another state."}, "notes": ["The values with spin–orbit coupling rest on a further run, with no atom moved and the spins started along c. All the others leave it out.", "The hull is built from a list of measured and predicted phases of these elements, in the same method. Most of those were relaxed by a learned potential and then loosely by DFT, which in a few left the potential's cell as it was.", "In our tests the cohesive energies of 22 transition metals missed by 0.4 eV per atom on average, and a compound carries its elements' errors in proportion.", "The states at the Fermi level are averaged over about 0.1 eV.", "A label such as Ni1 counts that element's sites, in the structure's order.", "Our list of phases has no other structure of this formula, so none was compared.", "Without a U, r²SCAN+rVV10 can turn an insulating oxide or halide with moments into a metal.", "r²SCAN+rVV10 can give a metal moments that are too large, or that the real one lacks, and can choose the wrong order."], "caution": "Some of these results are doubtful; see the notes after them.", "structure": {"cell": {"a": 3.495, "b": 5.379, "c": 7.167}, "sites": [["Ni", "1a", 0, 0, 0], ["Ni", "1d", 0.5, 0.5, 0.2881], ["Te", "1b", 0, 0.5, 0.0392], ["Te", "1c", 0.5, 0, 0.2545], ["Br", "1b", 0, 0.5, 0.5183], ["Cl", "1c", 0.5, 0, 0.7882]], "relaxed_in": "r²SCAN+rVV10", "before_relaxation": {"source": "a calculated one, made by putting other elements into a structure from the Materials Project or the Crystallography Open Database and relaxing it with the learned potential PET-OMat", "space_group": "Pmm2", "cell": {"a": 3.564, "b": 5.456, "c": 8.559}, "sites": [["Ni", "1a", 0, 0, 0], ["Ni", "1d", 0.5, 0.5, 0.2458], ["Te", "1b", 0, 0.5, 0.0399], ["Te", "1c", 0.5, 0, 0.2063], ["Br", "1b", 0, 0.5, 0.4403], ["Cl", "1c", 0.5, 0, 0.8254]]}}, "values": {"formation_energy_eV_per_atom": -0.459, "energy_above_hull_meV_per_atom": 119, "cohesive_energy_eV_per_atom": 3.4, "band_gap_eV": 0.0, "states_at_fermi_level_per_eV_per_atom": 0.34, "unenhanced_sommerfeld_coefficient_mJ_per_K2_per_mol_of_atoms": 0.79, "density_g_per_cm3": 6.01, "volume_Å3_per_atom": 22.46, "magnetic_order": "ferrimagnetic", "kind_of_order_is_decided_in_this_method": false, "net_moment_μB_per_formula_unit": 0.11, "formation_energy_with_spin_orbit_eV_per_atom": -0.457, "band_gap_with_spin_orbit_eV": 0.0, "states_at_fermi_level_with_spin_orbit_per_eV_per_atom": 0.34, "dimensions_of_bonding": 2, "is_polar": true, "nearest_neighbours_Å": {"Ni–Cl": 2.31, "Ni–Br": 2.4, "Ni–Te": 2.5}, "neighbours": {"Ni1": "2 Cl at 2.31 Å and 4 Te (2 at 2.53 and 2 at 2.70 Å) [NiCl₂Te₄ octahedron, angles 86 to 98°]", "Ni2": "2 Br at 2.40 Å and 4 Te (2 at 2.50 and 2 at 2.70 Å) [NiBr₂Te₄ octahedron, angles 86 to 94°]", "Te1": "4 Ni (2 at 2.50 and 2 at 2.70 Å)", "Te2": "4 Ni (2 at 2.53 and 2 at 2.70 Å)", "Br": "2 Ni at 2.40 Å (93° apart)", "Cl": "2 Ni at 2.31 Å (98° apart)"}, "shortest_distances_of_other_pairs_Å": {"Ni–Ni": 3.5}, "lowest_mixture_of_other_formulas": [{"formula": "NiTe2", "space_group": "P-3m1", "share_of_atoms": 0.5, "formation_energy_eV_per_atom": -0.245, "structure_is_from": "the Materials Project"}, {"formula": "NiBr2", "space_group": "R-3m", "share_of_atoms": 0.25, "formation_energy_eV_per_atom": -0.695, "structure_is_from": "the Materials Project"}, {"formula": "NiCl2", "space_group": "R-3m", "share_of_atoms": 0.25, "formation_energy_eV_per_atom": -1.129, "structure_is_from": "the Materials Project"}], "energy_above_that_mixture_meV_per_atom": 119}, "notes_on_the_results": {"notes": ["DFT reaches this structure both by itself and after a learned potential has taken the relaxation's first steps. No distortion of lower symmetry was looked for, except any that an order of spins or orbitals brings, so the crystal may be unstable against one.", "Another order lies about as low in the rougher runs, and the net moment is small, so the kind of order isn't decided.", "The crystal's relaxation moved far from the starting structure.", "Through its 4 Te and 2 Cl, Ni1 shares edges with 6 Ni, and corners with 2 Ni (Ni–Te–Ni 168°). Through its 4 Te and 2 Br, Ni2 shares edges with 6 Ni, and corners with 2 Ni (Ni–Te–Ni 170°).", "The strongest bonds, judged by their lengths, form layers, and the shortest contact between those is Te–Br at 3.73 Å.", "The formation energy is relative to ferromagnetic fcc Ni, trigonal Te, solid Br₂ and Cl₂ molecules.", "In its magnetic order, a distortion shifts atoms by up to 0.09 Å, which is averaged out in the structure that is given. Before that averaging, half of Ni1 has 2 Cl at 2.34 Å and half has 2 Cl at 2.29 Å."]}, "run_times": {"relaxation_and_ground_state": ["r²SCAN+rVV10 single point, 15 runs: from 10 s (6 atoms, 240 k-points, light settings) to 1.7 min (6 atoms, 240 k-points, spin-polarised, light settings) on 4 vCPUs, summing to 8.2 min.", "r²SCAN+rVV10 single point, 12 runs (spin-polarised, light settings): from 11 s (12 atoms, 128 k-points) to 31 s (12 atoms, 120 k-points) on 16 vCPUs, summing to 3.2 min.", "r²SCAN+rVV10 relaxation, 15 runs: from 12 s (6 atoms, 108 k-points, spin-polarised, 4 steps) to 3.1 min (12 atoms, 384 k-points, spin-polarised, 13 steps) on 16 vCPUs (AMD EPYC), summing to 11 min.", "r²SCAN+rVV10 single point with band energies (12 atoms, 384 k-points, bands at 143 k-points, spin-polarised): 52 s on 16 vCPUs (AMD EPYC).", "r²SCAN+rVV10 single point with density of states (12 atoms, 84 k-points, 672-point k-mesh for the density of states, spin-polarised): 28 s on 16 vCPUs (AMD EPYC).", "r²SCAN+rVV10+SOC single point with density of states (12 atoms, 84 k-points, 672-point k-mesh for the density of states): 77 s on 16 vCPUs (AMD EPYC).", "Together these used 5.1 vCPU-hours."]}}